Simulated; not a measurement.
{"material": "amorphous SiO₂/largely crystalline HfO₂ with an oxide layer of 75% Lu and 25% W", "family": "dipole layers between amorphous silica and largely crystalline hafnia", "design": {"dopant": "W", "codopant": "Lu", "share": 75}, "added_cations_1e14_per_cm2": {"Lu": 5.44, "W": 1.81}, "method": "Learned potentials made this structure. NEP89 quenched the two films, and PET-MAD relaxed them, and then, with every mass set to 25 u, melted the middle of the stack at 5000 K, held it at 3200 K for 4.5 ps, cooled it to 1400 K in 9 ps and then to 100 K, and relaxed it. r²SCAN at 500 eV (PAW, Γ point, dipole correction) then relaxed it for up to 12 steps, towards 0.12 eV/Å. Atoms tagged 0 stayed where the potentials put them, and those tagged 2 moved as one body. The undoped stacks' and crystalline oxides' values were calculated beforehand in the DFT code, with the same PAW files. A threshold shift is the vacuum step of a blank, which is the same stack with a layer of HfO₂, less this stack's.", "check_against_measurements": "This method missed its check: for six elements, differences between mean shifts were 0.32 V off, where 0.25 was allowed and predicting no change gives 0.44. That supports a large change's direction, and not its size. The other quantities are unchecked. No measured shift was compared for Lu. No measured shift was compared for W.", "limits": "There is no silicon channel, gate metal or fixed charge, and the layer was put at the interface by hand. The potentials have no explicit long-range electrostatics. PET-MAD's energies favour large dipoles more than r²SCAN's do, so it probably exaggerates differences between layers. The slab's free faces can set its gap. The melt's height is fixed by an assumed volume for each oxide, which the added thickness mostly repeats.", "note": "This is one small glass. Its step scatters from glass to glass by 0.6 to 1.2 V, depending on the layer, so only the mean of many is a prediction. A state's shares are as the DFT code divides it among the atoms, and another division would give other shares.", "zero_of_the_shifts": "The blank only adds HfO₂ to HfO₂, which should shift nothing, yet its vacuum step lies 0.26 ± 0.05 V from that of the stack with no layer, for an unknown cause. So the zero of these shifts is unsure by about that much, and those from the blank were mostly more negative than the measured ones. This layer's mean shift is negative from the blank and positive from the stack with no layer, so the calculation doesn't show which way it moves a threshold.", "threshold_shift_of_all_cells_V": {"mean": -0.104, "standard_error": 0.07, "cells": 127, "mean_from_the_stack_with_no_layer": 0.164}, "r2SCAN": {"vacuum_step_hafnia_less_silica_eV": -1.803, "slab_gap_eV": 3.066, "highest_filled_state_shares": {"Si": 0.01, "O": 0.86, "Hf": 0.01, "W": 0.0, "Lu": 0.12}, "lowest_empty_state_shares": {"Si": 0.01, "O": 0.38, "Hf": 0.03, "W": 0.57, "Lu": 0.02}, "threshold_shift_V": -0.339, "largest_force_left_eV_per_angstrom": 0.115, "dopants": {"Lu": {"effective_coordination_number": 5.09, "oxygen_bond_angstrom": 2.186, "share_of_its_oxygens_on_Si": 0.3, "share_of_its_oxygens_on_Hf": 0.63}, "W": {"effective_coordination_number": 4.99, "oxygen_bond_angstrom": 1.868, "share_of_its_oxygens_on_Si": 0.2, "share_of_its_oxygens_on_Hf": 0.4}}, "Si_O_Si_bridges": 43, "oxygens_on_one_Si": 10, "O_O_bonds": 0}, "structure_from_the_learned_potentials": {"cell_angstrom": [10.5, 10.5, 30.0], "elements": "Si Si O O O Si O Si Si O O Si O O Si O O O O O O Si O O Si Si Si Si O O O Si O O O O Si O Si O O O O O Si O O O Si O O Si O Si O O Si O O O Si O Si O O O O O Si O Si O Hf O Hf O O O O O O O O O Hf Hf Hf Hf O O O O O O O Hf Hf Hf O O O O O Hf Hf O O O O Hf O Hf O O O Hf O Hf Hf O Hf O O Hf O O O O Hf Hf Hf O Hf O O O O O Hf O Hf O O O O O W O Lu O Lu Lu O Lu O O O O O O W O O Lu O Lu O", "tags": "11010011101110000100101101000010011000100000001101111100010111110011101111111111112121212122211211222122222122221212212212121221212111212111122211111111111111111111111", "positions_angstrom": [[8.031, 5.076, 16.951], [5.748, 7.548, 9.745], [6.332, 1.3, 5.418], [2.44, 5.536, 12.846], [5.314, 8.679, 8.625], [4.929, 1.329, 6.272], [4.604, 1.668, 11.804], [7.77, 4.079, 10.767], [1.934, 9.681, 13.423], [9.841, 3.925, 7.145], [6.29, 3.503, 11.101], [9.566, 8.712, 13.275], [1.403, 3.328, 11.683], [1.359, 10.039, 5.664], [8.41, 9.022, 7.612], [3.289, 8.158, 5.845], [5.456, 6.79, 6.641], [7.872, 5.527, 11.472], [3.045, 9.826, 7.858], [9.927, 9.384, 7.183], [4.506, 6.628, 10.25], [8.284, 3.799, 7.607], [2.336, 1.47, 10.203], [0.666, 8.806, 12.868], [10.483, 0.13, 6.31], [9.235, 6.324, 11.8], [7.74, 1.018, 6.192], [6.879, 6.454, 7.336], [4.402, 2.863, 6.352], [0.426, 1.409, 7.18], [10.272, 1.238, 11.144], [3.821, 6.833, 6.624], [3.861, 0.31, 5.581], [7.389, 1.228, 11.755], [9.747, 8.672, 17.261], [8.003, 7.577, 7.007], [0.567, 2.962, 7.571], [3.082, 6.84, 8.102], [0.95, 2.24, 10.571], [7.867, 2.301, 7.179], [8.279, 9.181, 9.204], [9.19, 0.723, 5.439], [6.716, 6.516, 8.955], [3.444, 5.372, 5.997], [4.472, 10.071, 8.631], [1.948, 3.514, 6.997], [9.27, 1.619, 13.619], [4.233, 10.258, 10.205], [2.856, 9.693, 6.227], [9.111, 7.13, 13.228], [8.886, 3.266, 11.588], [3.44, 5.808, 9.304], [6.636, 8.221, 10.934], [8.972, 1.716, 12.06], [8.104, 3.951, 9.198], [0.556, 2.949, 9.189], [3.469, 4.04, 6.947], [3.14, 8.838, 14.092], [7.447, 10.14, 6.974], [9.229, 9.214, 14.799], [6.1, 2.2, 12.047], [2.569, 0.126, 12.325], [1.585, 4.944, 11.657], [4.037, 2.437, 18.961], [3.98, 4.497, 8.452], [5.157, 0.792, 7.805], [2.193, 5.385, 10.206], [8.707, 9.449, 12.065], [3.435, 0.784, 11.147], [7.414, 4.981, 6.911], [8.208, 8.642, 10.712], [9.291, 7.439, 10.639], [7.688, 6.348, 20.377], [6.001, 7.745, 20.815], [7.683, 1.063, 20.473], [8.766, 3.678, 16.595], [7.848, 2.402, 18.992], [5.7, 3.44, 16.934], [2.151, 9.41, 17.061], [0.739, 2.431, 18.944], [4.083, 5.0, 18.568], [2.524, 10.476, 20.721], [2.475, 9.448, 24.574], [5.98, 5.249, 20.454], [2.473, 2.764, 23.048], [2.444, 3.673, 19.265], [5.973, 8.012, 23.054], [5.956, 9.028, 19.079], [4.223, 6.609, 22.568], [5.951, 2.424, 20.903], [9.475, 9.444, 24.578], [7.723, 9.131, 22.761], [2.473, 1.387, 24.52], [9.438, 5.183, 20.581], [6.688, 5.848, 16.42], [4.225, 0.098, 24.145], [2.505, 9.042, 19.272], [0.74, 6.282, 20.479], [2.474, 6.638, 24.523], [0.724, 9.131, 22.758], [0.726, 6.61, 22.567], [4.356, 3.961, 15.024], [0.723, 3.881, 22.755], [5.974, 2.764, 23.048], [7.725, 0.097, 24.146], [2.471, 4.196, 24.574], [7.722, 6.611, 22.567], [2.503, 5.192, 20.616], [4.222, 1.36, 22.564], [7.724, 5.347, 24.147], [0.726, 1.359, 22.562], [9.474, 2.763, 23.048], [9.483, 7.707, 20.858], [5.975, 4.192, 24.577], [5.935, 10.439, 20.597], [4.223, 5.348, 24.149], [7.725, 1.359, 22.563], [9.502, 3.606, 19.24], [0.724, 5.347, 24.146], [9.474, 6.634, 24.521], [0.721, 1.068, 20.495], [4.224, 3.882, 22.76], [2.495, 7.736, 20.905], [9.474, 8.013, 23.052], [4.197, 10.184, 18.765], [4.227, 9.134, 22.757], [9.474, 1.383, 24.516], [7.729, 7.632, 18.78], [2.475, 8.014, 23.051], [4.239, 1.086, 20.437], [0.725, 0.098, 24.144], [0.926, 7.788, 15.446], [4.248, 6.366, 20.367], [2.427, 5.49, 16.284], [5.973, 9.442, 24.582], [6.873, 1.441, 15.832], [9.474, 4.194, 24.575], [2.415, 2.514, 20.93], [4.494, 5.313, 16.522], [0.699, 4.909, 18.754], [9.434, 9.056, 19.328], [5.975, 1.382, 24.515], [7.724, 3.882, 22.758], [5.971, 6.633, 24.523], [6.087, 9.004, 16.974], [10.246, 0.616, 16.658], [5.38, 2.395, 15.372], [7.768, 10.137, 18.939], [5.952, 3.58, 19.075], [9.54, 2.51, 20.925], [0.693, 6.387, 17.101], [2.59, 6.753, 14.469], [4.36, 7.137, 15.672], [4.181, 9.294, 16.087], [9.152, 6.193, 16.583], [0.92, 7.524, 18.907], [4.189, 7.7, 18.869], [7.87, 4.951, 18.61], [0.697, 10.064, 19.102], [0.065, 5.486, 11.755], [0.529, 9.573, 16.162], [9.443, 10.497, 20.8], [1.228, 10.483, 14.668], [8.876, 1.821, 15.594], [6.106, 2.576, 13.64], [7.852, 7.953, 16.419], [4.25, 1.032, 15.526]]}, "structure_after_r2SCAN": {"cell_angstrom": [10.5, 10.5, 30.0], "elements": "Si Si O O O Si O Si Si O O Si O O Si O O O O O O Si O O Si Si Si Si O O O Si O O O O Si O Si O O O O O Si O O O Si O O Si O Si O O Si O O O Si O Si O O O O O Si O Si O Hf O Hf O O O O O O O O O Hf Hf Hf Hf O O O O O O O Hf Hf Hf O O O O O Hf Hf O O O O Hf O Hf O O O Hf O Hf Hf O Hf O O Hf O O O O Hf Hf Hf O Hf O O O O O Hf O Hf O O O O O W O Lu O Lu Lu O Lu O O O O O O W O O Lu O Lu O", "tags": "11010011101110000100101101000010011000100000001101111100010111110011101111111111112121212122211211222122222122221212212212121221212111212111122211111111111111111111111", "positions_angstrom": [[8.178, 4.529, 16.825], [5.742, 7.545, 9.739], [6.332, 1.3, 5.418], [2.532, 5.319, 12.789], [5.314, 8.679, 8.625], [4.929, 1.329, 6.272], [4.59, 1.647, 11.77], [7.785, 4.014, 10.774], [2.062, 9.483, 13.421], [9.841, 3.925, 7.145], [6.301, 3.446, 11.1], [9.652, 8.656, 13.232], [1.36, 3.226, 11.655], [1.359, 10.039, 5.664], [8.41, 9.022, 7.612], [3.289, 8.158, 5.845], [5.456, 6.79, 6.641], [7.904, 5.442, 11.515], [3.045, 9.826, 7.858], [9.927, 9.384, 7.183], [4.498, 6.624, 10.242], [8.284, 3.799, 7.607], [2.306, 1.356, 10.213], [0.743, 8.723, 12.812], [10.483, 0.13, 6.31], [9.261, 6.263, 11.786], [7.74, 1.018, 6.192], [6.879, 6.454, 7.336], [4.402, 2.863, 6.352], [0.426, 1.409, 7.18], [10.232, 1.136, 10.998], [3.821, 6.833, 6.624], [3.861, 0.31, 5.581], [7.375, 1.111, 11.598], [9.879, 8.164, 17.158], [8.003, 7.577, 7.007], [0.567, 2.962, 7.571], [3.082, 6.84, 8.102], [0.926, 2.153, 10.526], [7.867, 2.301, 7.179], [8.279, 9.181, 9.204], [9.19, 0.723, 5.439], [6.716, 6.516, 8.955], [3.444, 5.372, 5.997], [4.472, 10.071, 8.631], [1.948, 3.514, 6.997], [9.312, 1.356, 13.483], [4.244, 10.22, 10.209], [2.856, 9.693, 6.227], [9.142, 7.086, 13.209], [8.873, 3.155, 11.591], [3.433, 5.8, 9.3], [6.644, 8.191, 10.937], [8.955, 1.571, 11.951], [8.104, 3.951, 9.198], [0.556, 2.949, 9.189], [3.469, 4.04, 6.947], [3.26, 8.578, 14.023], [7.447, 10.14, 6.974], [9.359, 9.141, 14.776], [6.114, 2.097, 11.977], [2.662, 0.025, 12.385], [1.592, 4.833, 11.615], [4.214, 1.893, 18.847], [3.98, 4.497, 8.452], [5.157, 0.792, 7.805], [2.182, 5.341, 10.18], [8.759, 9.382, 12.042], [3.43, 0.72, 11.16], [7.414, 4.981, 6.911], [8.219, 8.59, 10.692], [9.273, 7.363, 10.607], [7.862, 5.783, 20.265], [6.188, 7.17, 20.72], [7.868, 0.503, 20.361], [8.87, 3.104, 16.484], [8.011, 1.858, 18.892], [5.863, 2.999, 16.834], [2.341, 8.908, 17.004], [0.922, 1.898, 18.848], [4.235, 4.483, 18.478], [2.713, 9.904, 20.611], [2.654, 8.846, 24.465], [6.153, 4.684, 20.355], [2.651, 2.162, 22.94], [2.615, 3.126, 19.156], [6.151, 7.411, 22.946], [6.149, 8.47, 18.989], [4.402, 6.007, 22.46], [6.12, 1.849, 20.796], [9.653, 8.842, 24.47], [7.901, 8.529, 22.653], [2.651, 0.786, 24.412], [9.608, 4.598, 20.466], [6.849, 5.364, 16.322], [4.404, -0.504, 24.037], [2.687, 8.485, 19.173], [0.902, 5.709, 20.367], [2.652, 6.036, 24.415], [0.902, 8.529, 22.65], [0.905, 6.008, 22.459], [4.43, 3.583, 14.992], [0.902, 3.279, 22.647], [6.152, 2.162, 22.94], [7.903, -0.505, 24.038], [2.649, 3.594, 24.466], [7.9, 6.009, 22.459], [2.663, 4.612, 20.526], [4.401, 0.758, 22.456], [7.902, 4.746, 24.039], [0.904, 0.757, 22.454], [9.652, 2.162, 22.94], [9.65, 7.122, 20.762], [6.153, 3.59, 24.469], [6.104, 9.871, 20.491], [4.401, 4.746, 24.041], [7.903, 0.758, 22.455], [9.672, 3.05, 19.105], [0.903, 4.745, 24.038], [9.652, 6.032, 24.413], [0.898, 0.516, 20.38], [4.402, 3.28, 22.652], [2.669, 7.152, 20.794], [9.652, 7.412, 22.944], [4.381, 9.635, 18.624], [4.405, 8.532, 22.648], [9.652, 0.782, 24.408], [7.903, 7.084, 18.678], [2.653, 7.412, 22.943], [4.417, 0.527, 20.314], [0.903, -0.504, 24.036], [0.998, 7.442, 15.34], [4.417, 5.795, 20.264], [2.59, 5.19, 16.195], [6.151, 8.84, 24.474], [6.931, 0.963, 15.668], [9.653, 3.592, 24.467], [2.601, 1.938, 20.815], [4.639, 4.943, 16.441], [0.869, 4.39, 18.616], [9.619, 8.494, 19.242], [6.153, 0.78, 24.407], [7.903, 3.28, 22.65], [6.149, 6.031, 24.415], [6.298, 8.522, 16.901], [10.394, 0.191, 16.748], [5.474, 2.009, 15.284], [7.956, 9.588, 18.858], [6.123, 3.035, 18.972], [9.715, 1.933, 20.801], [0.815, 5.943, 16.998], [2.752, 6.494, 14.418], [4.558, 6.784, 15.59], [4.385, 8.95, 16.064], [9.303, 5.636, 16.434], [1.048, 7.011, 18.836], [4.383, 7.149, 18.783], [8.037, 4.417, 18.489], [0.875, 9.524, 18.998], [0.1, 5.438, 11.758], [0.689, 9.19, 16.172], [9.63, 9.924, 20.708], [1.403, 10.189, 14.752], [8.976, 1.209, 15.476], [6.214, 2.343, 13.588], [8.003, 7.425, 16.294], [4.312, 0.67, 15.453]]}, "run_times": ["melt and quench of 2 cells with the learned potential PET-MAD, 64 runs (167 atoms): 3,317 to 6,830 s each on 4 vCPUs (AMD EPYC).", "r²SCAN relaxation, 128 runs (167 atoms): 148 to 882 s each on 16 vCPUs (AMD EPYC, Intel Xeon).", "HSE06 single point, 4 runs (167 atoms): 535 to 853 s each on 16 vCPUs (AMD EPYC, Intel Xeon)."]}